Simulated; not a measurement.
{"formula": "Mg2CoO4", "space_group": "Fd-3m", "property": "orbital make-up of the electronic states", "method": {"name": "r²SCAN+U (U = 2.3 eV on Co), with Löwdin's projections of the states", "program": "our DFT code", "known_error": "In our tests on eleven compounds of Cr to Ni, VASP's U, which acts on other orbitals than our DFT code's, gave the d states 1 to 9 points more of the valence edge, in one made the lowest empty state another band's, and moved the d states' centre up by up to 0.4 eV and the anion's p down by up to 0.6 in the five where those were compared, while another choice of orbitals often changes a share by 10 to 60% of itself."}, "notes": ["Our DFT code projects the states on free atoms' orbitals, made orthogonal by Löwdin's method, and our own script averages over energy, so counts and shares are approximate.", "A shell's centre is the mean energy of the middle 80% of its filled states, over all its element's atoms, and its marks are the means around their 10% and 90% points. Its count includes its share of the bonds, so a formally empty shell has one too.", "What a shell has below the lowest energy that is counted, as in the 2s bands of N, O and F, is left out, so its count can be short.", "Energies are from the valence-band top, and states are counted down to −12 eV. A shell may have gaps between its marks, so its centre is a mean and needn't be a level. Weight in a distant band can pull a mark far out, and the centre too.", "The U lowers the filled states of the shell that it acts on and raises the empty ones, so these figures depend on its size.", "The shares of the highest filled and the lowest empty state are means over any states that are degenerate with them. Those within 0.3 eV can differ, since a flatter band nearby can outweigh that state.", "The rest of the states lies in shells that aren't named, such as most elements' outer s, or in no orbital, as between the atoms. Most metals' empty p shells aren't projected on, so their neighbours' counts and shares take in part of that weight.", "The remaining notes are on the crystal's structure and ground state.", "In our tests on oxides, the gap in r²SCAN with a U missed measured ones by 0.5 eV on average, and was about as often too wide as too narrow.", "r²SCAN+U can choose the wrong magnetic order, or give one to a crystal that really has none."], "values": {"filled_shells": {"Co 3d": {"electrons_per_atom": 6.6, "centre_eV": -5.17, "lower_mark_eV": -6.8, "upper_mark_eV": -1.2}, "O 2p": {"electrons_per_atom": 5.2, "centre_eV": -2.09, "lower_mark_eV": -4.5, "upper_mark_eV": -0.5}}, "shares_within_0.3_eV_of_the_valence_band_top_percent": {"O 2p": 89, "Co 3d": 9, "the rest": 2}, "shares_within_0.3_eV_of_the_conduction_band_bottom_percent": {"Co 3d": 71, "O 2p": 27, "the rest": 2}, "shares_of_the_highest_filled_state_percent": {"O 2p": 90, "Co 3d": 8, "the rest": 1}, "shares_of_the_lowest_empty_state_percent": {"Co 3d": 78, "O 2p": 20, "the rest": 3}}, "structure": {"origin_choice": 2, "cell": {"a": 8.315}, "sites": [["Mg", "16c", 0, 0, 0], ["Co", "8b", 0.375, 0.375, 0.375], ["O", "32e", 0.2488, 0.2488, 0.2488]], "relaxed_in": "r²SCAN+U (U = 2.3 eV on Co)", "starting_structure": "a calculated one from the Open Quantum Materials Database"}, "ground_state": {"method": "r²SCAN+U", "program": "our DFT code", "energy_above_hull_meV_per_atom": 138, "magnetic_order": "antiferromagnetic"}, "run_times": {"this_property": ["Our DFT code, r²SCAN+U single point with density of states (28 atoms, 75 k-points, 700-point k-mesh for the density of states, spin-polarised): 80 s on 16 vCPUs (AMD EPYC)."]}}